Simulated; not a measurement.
{"formula": "Ba2SeS", "space_group": "R-3m", "property": "electric field gradients and quadrupole couplings", "method": {"name": "r²SCAN+rVV10", "program": "dft", "known_error": "In our tests on 74 crystals, 83 quadrupole couplings of various elements lay typically 10% from the measured ones, and within 25% four times in five, though small ones can be far off."}, "notes": ["The gradients are for atoms at rest. Vzz is the tensor's principal value of largest size. A coupling is the size of eQVzz/h, for the isotope's tabulated quadrupole moment Q (Stone, IAEA, INDC(NDS)-0833, 2021).", "The remaining notes are on the crystal's structure and ground state.", "The gap in r²SCAN+rVV10 is typically 20 to 30% too narrow, by our tests."], "structure": {"cell": {"a": 4.595, "c": 22.526}, "sites": [["Ba", "6c", 0, 0, 0.2473], ["Se", "3a", 0, 0, 0], ["S", "3b", 0, 0, 0.5]], "relaxed_in": "r²SCAN+rVV10", "starting_structure": "a calculated one from the Alexandria database"}, "values": {"sites": {"Ba": {"Vzz_1e21_V_per_m2": 0.1, "asymmetry": 0.0, "isotope": "137Ba", "quadrupole_coupling_size_MHz": 0.57, "highest_NQR_line_MHz": 0.285}, "Se": {"Vzz_1e21_V_per_m2": 0.73, "asymmetry": 0.0}, "S": {"Vzz_1e21_V_per_m2": -0.29, "asymmetry": 0.0, "Vzz_axis": "along c", "isotope": "33S", "quadrupole_coupling_size_MHz": 0.484, "highest_NQR_line_MHz": 0.242}}}, "ground_state": {"method": "r²SCAN+rVV10", "program": "dft", "energy_above_hull_meV_per_atom": 4, "magnetic_order": "none"}, "notes_on_the_results": {"notes": ["By Löwdin's projections, S's p orbital along the axis of Vzz holds 1.62 electrons, and the two across it 1.62 each on average. These counts move charge from anions to cations, so they compare only between sites with like neighbours, and to about 0.03 electron. In our tests an imbalance of under 0.2 electron followed the gradient poorly."]}, "run_times": {"this_property": ["r²SCAN+rVV10 single point with electric field gradients (4 atoms, 256 k-points): 11 s on 4 vCPUs (AMD EPYC).", "r²SCAN+rVV10 single point (4 atoms, 256 k-points): 10 s on 4 vCPUs (AMD EPYC).", "Together these used 84 vCPU-seconds."]}}